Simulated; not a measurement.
{"material": "anatase TiO₂ with 3 V for Ti and 1 Li for Ti in 16 formula units, in the lowest arrangement found, stress-free", "wanted": "its permittivity, soft modes and gap, as a capacitor's dielectric", "series": ["anatase TiO₂ with 3 M for Ti and 1 Li for Ti in 16 formula units, in the lowest arrangement found, stress-free: M changes"], "method": "Plane-wave PAW DFT in VASP 6.6.1 (a patched build, r10), at 0 K and without spin, in a neutral periodic cell, Ti₁₂V₃LiO₃₂. It has a cutoff of 600 eV, mostly the GW potentials, a correction for Pulay stress, and 4 k-points, moved a quarter of a step off Γ. The learned potential PET-MAD relaxed all 80 distinct arrangements of the added and missing atoms. It then searched for distortions from 222 shaken starts, and PBEsol relaxed its lowest 2 minima and went on from the lowest. The arrangements had two searches, of which the second and longer favoured symmetric ones, and replaced the first only if PBEsol put it 3 meV per formula unit lower. As the cell repeats, its added V and Li atoms form endless rows of sites under 4 Å apart. Each functional relaxed the atoms and the lattice itself, and went on downhill wherever a vibration at Γ was unstable, alone or with a strain, whose stiffness was taken from the learned potential. So only distortions with this cell's period were tried. Force constants are by central differences: along all 141 directions in PBEsol, and along the soft and polar ones (23 in r²SCAN+rVV10 and 28 in the LDA) in the others, with PBEsol's between the rest. Optical permittivities and Born charges are by perturbation theory, which VASP doesn't have for meta-GGAs. So each permittivity that is labelled r²SCAN+rVV10 has that functional's structure and forces, but PBEsol's optical part and Born charges on that structure. For fields of 1 MV/cm, the atoms are relaxed at fixed strain under the field's forces on their zero-field Born charges, with the symmetry that the field leaves. Gaps are on a finer mesh through Γ. A hybrid's is for the r²SCAN+rVV10 structure, as PBEsol's gap there plus the hybrid's change from it on a coarse mesh. The dielectric-dependent hybrid is PBE0 with its share of exact exchange set to 1 over PBEsol's mean optical permittivity there.", "definitions": "Permittivities are relative and at fixed strain, for one domain with classical ions at 0 K, and have no part from moving walls, hopping defects or carriers. a, b and c are the conventional axes of the ideal anatase structure, as this cell deforms them. Where it shears them, values along a, b and c are along the three perpendicular directions that lie nearest to them. A mean is a third of the trace. A numerical range is for every force constant being 0.1 eV/Å² stiffer or softer, and a permittivity is given as over a value where a direction that carries a dipole is too flat to resolve. The permittivity between two fields is the change in electric displacement over the change in field, each applied to the relaxed cell. An axis's soft mode is the lowest transverse vibration that gives at least a tenth of the ions' permittivity along it, or else the one that gives most. Where several give about a tenth, a slight change in the forces can change which that is. A negative frequency is an imaginary one. A polar distortion is one that allows a polarisation which the ions on their ideal sites wouldn't, and may be only a dopant's off-centring. Shifts are from the nearest ideal sites, less the anions' mean shift. Their polarisation has no part from the electrons, and includes that of the atoms that move around a dopant or vacancy, which isn't ferroelectricity. Space groups hold within 0.012 Å, and coordinations are Hoppe's effective ones. A cell's framework is the bonds of the cations on Ti's sites, up to 1.3 times each one's mean length. The cell counts as its phase while it keeps most of the ideal framework's bonds, gains few others, and keeps roughly its shape, so it may be tilted, distorted, or rebuilt around a dopant.", "known_errors": ["Against measurements, where the first method is judged by marks that were set beforehand. In these checks alone, a cell with any polar distortion counts as having a 1/ε of 0, since none of the measured crystals is ferroelectric.", "1/ε of rutile, anatase, SnO₂ and GeO₂ at room temperature, in r²SCAN+rVV10, PBEsol and the LDA: 7 values are off by a mean 27%, 31% and 21%, or with signs −23%, −31% and −19% (mark 20%). That misses.", "1/ε of rutile, titanates and BaZrO₃ under 50 K, in r²SCAN+rVV10, PBEsol and the LDA: 6 values are off by a mean 32%, 49% and 31%, or with signs −27%, −49% and −2.7% (mark 20%). That misses.", "1/ε between undoped oxides or their axes, in r²SCAN+rVV10, PBEsol and the LDA: 20 changes are off by 23%, 24% and 26% of their mean size (mark 50%); the sign is right in 20, 20 and 20 of 20 (mark 80%). That passes. Scored again afterwards, with each polar cell's own permittivity: 20 changes are off by 24%, 26% and 26% of their mean size; the sign is right in 20, 19 and 20 of 20.", "1/ε with doping or alloying, in rutile, perovskites and MgO, where Al in rutile has only a sign, in r²SCAN+rVV10, PBEsol and the LDA: 7 changes are off by 132%, 122% and 136% of their mean size (mark 50%); the sign is right in 8, 5 and 7 of 10 (mark 80%). That misses. Scored again afterwards, with each polar cell's own permittivity: 7 changes are off by 62%, 72% and 63% of their mean size; the sign is right in 8, 6 and 7 of 10.", "SrTiO₃'s permittivity between ±1 MV/cm at room temperature, from a fit that is probably extrapolated, and which of two directions in rutile a field lowers more, in r²SCAN+rVV10, PBEsol and the LDA: 1 value is off by 39%, 54% and 17%, or with signs 39%, 54% and 17% (mark 30%); the sign is right in 1, 1 and 1 of 1 (mark 100%). That misses.", "Undoped oxides' soft modes at room temperature, in r²SCAN+rVV10, PBEsol and the LDA: 11 values are off by a mean 17%, 27% and 15%, or with signs −14%, −27% and −9% (mark 15%). That misses.", "Undoped oxides' lattice constants at room temperature, in r²SCAN+rVV10, PBEsol and the LDA: 12 values are off by a mean 0.2%, 0.3% and 1.2%, or with signs −0.2%, −0.3% and −1.2% (mark 0.5%). That passes.", "Undoped oxides' optical permittivity, which for the first method is PBEsol's on its structure, in r²SCAN+rVV10, PBEsol and the LDA: 7 values are off by a mean 15%, 16% and 15%, or with signs 15%, 16% and 15% (mark 10%). That misses.", "Undoped oxides' gaps, mostly optical ones, in HSE06, the dielectric-dependent hybrid, r²SCAN+rVV10, PBEsol and the LDA: 18 values are off by a mean 8%, 6%, 29%, 42% and 40%, or with signs −2.6%, 3.0%, −29%, −42% and −40% (mark 10%); 11 changes are off by 38%, 20%, 38%, 48% and 43% of their mean size (mark 50%); the sign is right in 10, 11, 10, 9 and 10 of 11 (mark 80%). That passes.", "A ferroelectric cell's permittivity is that of one frozen domain. So a dopant or strain that makes it more polar can lower it here, and yet raise it at room temperature, by bringing the Curie point nearer. No such permittivity has a check against measurements.", "A finer k-mesh moved a soft mode's force constant by up to 0.1 eV/Å² in rutile, anatase and SrTiO₃, which is about 3% of a permittivity of 100, and 30% of one of 1,000. Equivalent axes can differ by as much. Four cases were repeated whole on finer meshes, which moved their gaps by under 1%.", "In the first 63 repeats in Quantum ESPRESSO, with other potentials, PBEsol's 1/ε differed by a median 3%. Soft crystals differed more: KTaO₃'s permittivity was about 330 here and 2,500 there, and BaO's 109 and 75.", "A doped cell is one arrangement, and not an average over them. So the arrangement, and the cell's shape, can decide the sign of a change, and of a trend with the share.", "The learned potential slightly favours polar forms. Of the first 135 cells that were searched again from another seed, two ended lower, by 1 and 4 meV per formula unit. "], "doubts": ["Some of these results are doubtful; see the notes after them."], "static_permittivity_along_a_b_c": {"r²SCAN+rVV10": [66.8, 68.2, 27.8], "PBEsol": [69.9, 79.6, 29.8], "LDA": [70.8, 58.4, 26.9]}, "mean_static_permittivity": {"r²SCAN+rVV10": 54.3, "PBEsol": 59.8, "LDA": 52.1}, "principal_static_permittivities": {"r²SCAN+rVV10": [24.3, 64.6, 73.9], "PBEsol": [25.8, 69.6, 83.9], "LDA": [24.5, 57.5, 74.2]}, "optical_permittivity_along_a_b_c": {"PBEsol on the r²SCAN+rVV10 structure": [6.77, 6.58, 6.23], "PBEsol": [6.75, 6.58, 6.24], "LDA": [6.9, 6.7, 6.29]}, "along b (the most polarisable axis in PBEsol)": {"static_permittivity's_numerical_range": {"r²SCAN+rVV10": [65.0, 72.4], "PBEsol": [74.3, 87.3], "LDA": [56.4, 60.9]}, "permittivity_between_fields_of_±1_MV_per_cm": {"r²SCAN+rVV10": 61.3, "PBEsol": 67.1, "LDA": 55.2}, "polarisation_gained_in_each_field_uC_per_cm2": {"r²SCAN+rVV10": [5.38, 5.29], "PBEsol": [5.78, 5.94], "LDA": [4.8, 4.79]}, "energy_stored_in_each_field_J_per_cm3": {"r²SCAN+rVV10": [2.57, 2.49], "PBEsol": [2.71, 2.71], "LDA": [2.33, 2.32]}}, "soft_mode_along_a_b_c_per_cm": {"r²SCAN+rVV10": [71, 63, 346], "PBEsol": [69, 56, 334], "LDA": [65, 69, 350]}, "its_share_of_the_ions'_permittivity": {"r²SCAN+rVV10": [0.16, 0.26, 0.18], "PBEsol": [0.17, 0.34, 0.09], "LDA": [0.22, 0.19, 0.28]}, "the_cell's_lowest_and_highest_optical_vibration_per_cm": {"PBEsol": [56, 993]}, "gap_eV": {"r²SCAN+rVV10": 2.22, "PBEsol": 1.91, "LDA": 1.83, "HSE06": 3.33, "dielectric-dependent hybrid": 3.23}, "dielectric-dependent_hybrid's_share_of_exact_exchange": 0.153, "space_group": {"r²SCAN+rVV10": "P1, with a polar distortion", "PBEsol": "P1, with a polar distortion", "LDA": "P1, with a polar distortion"}, "a_b_c_A": {"r²SCAN+rVV10": [3.765, 3.787, 9.403], "PBEsol": [3.762, 3.783, 9.436], "LDA": [3.729, 3.75, 9.344]}, "angles_deg": {"r²SCAN+rVV10": [89.5, 90.5, 90.0], "PBEsol": [89.6, 90.5, 90.0], "LDA": [89.6, 90.5, 90.0]}, "volume_per_formula_unit_A3": {"r²SCAN+rVV10": 33.52, "PBEsol": 33.58, "LDA": 32.67}, "mean_polar_shift_of_Ti_along_a_b_c_A": {"r²SCAN+rVV10": [0.005, -0.01, 0.01], "PBEsol": [0.006, -0.01, 0.01], "LDA": [0.003, -0.01, 0.009]}, "polarisation_of_the_ions'_shifts_by_formal_charges_uC_per_cm2": {"r²SCAN+rVV10": 8.5, "PBEsol": 8.7, "LDA": 8.1}, "what_explains_them_in_r²SCAN+rVV10": {"by_element": {"Ti": {"mean_bond_A": 1.941, "shortest_bond_A": 1.805, "coordination": 5.8, "largest_shift_A": 0.14, "mean_PBEsol_born_charge_along_a_b_c_e": [6.36, 6.32, 5.7]}, "V": {"mean_bond_A": 1.785, "shortest_bond_A": 1.621, "coordination": 4.4, "largest_shift_A": 0.3, "mean_PBEsol_born_charge_along_a_b_c_e": [6.55, 5.69, 5.42]}, "Li": {"mean_bond_A": 2.037, "shortest_bond_A": 1.945, "coordination": 5.3, "largest_shift_A": 0.05, "mean_PBEsol_born_charge_along_a_b_c_e": [1.25, 1.25, 1.31]}, "O": {"largest_shift_A": 0.32, "mean_PBEsol_born_charge_along_a_b_c_e": [-3.04, -2.94, -2.69]}}, "framework's_bonds": {"ideal": 96, "lost": 0, "new": 0}, "valence_edge": {"over_the_mean_potential_at_the_oxygen_cores_eV": 122.55, "elements'_shares": {"O": 0.98}}, "conduction_edge": {"over_the_mean_potential_at_the_oxygen_cores_eV": 124.77, "elements'_shares": {"V": 0.51, "Ti": 0.34, "O": 0.15}}}, "changes": {"from": "anatase TiO₂, stress-free", "1000 over the mean static permittivity": {"r²SCAN+rVV10": -2.6, "PBEsol": -2.6, "LDA": -3.2, "methods_agree_on_the_sign": "yes"}, "the permittivity between fields of ±1 MV/cm along the most polarisable axis": {"r²SCAN+rVV10": 4.0, "PBEsol": 4.5, "LDA": 2.1, "methods_agree_on_the_sign": "yes"}, "the gap, in eV": {"r²SCAN+rVV10": -0.33, "PBEsol": -0.23, "LDA": -0.28, "HSE06": -0.36, "dielectric-dependent hybrid": -0.27, "methods_agree_on_the_sign": "yes"}}, "r²SCAN+rVV10_structure": {"cell_A": [[7.53, 0.002, -0.034], [0.002, 7.575, 0.03], [-0.042, 0.037, 9.403]], "fractional_positions": {"Ti": "0.0096 0.0021 0.0025; 0.2503 0.2487 0.5015; 0.9970 0.2496 0.2486; 0.2462 0.9872 0.7468; 0.0030 0.5063 0.0028; 0.9888 0.7500 0.2574; 0.2462 0.4983 0.7487; 0.7519 0.2482 0.5033; 0.4971 0.2498 0.2485; 0.7439 0.9887 0.7502; 0.7680 0.7467 0.4998; 0.7434 0.4932 0.7526", "V": "0.2770 0.7476 0.4880; 0.5065 0.0330 0.0014; 0.5011 0.5388 0.0026", "Li": "0.5029 0.7513 0.2458", "O": "0.0036 0.9990 0.2124; 0.2481 0.2464 0.7043; 0.9998 0.2483 0.4598; 0.2551 0.0000 0.9617; 0.2519 0.9926 0.5376; 0.9992 0.2510 0.0417; 0.2502 0.2491 0.2873; 0.9977 0.0006 0.7965; 0.0025 0.5008 0.2121; 0.2391 0.7457 0.7100; 0.0045 0.7478 0.4699; 0.2538 0.5052 0.9618; 0.2520 0.5024 0.5377; 0.9969 0.7518 0.0429; 0.2507 0.7489 0.3067; 0.9977 0.4898 0.7964; 0.4986 0.0075 0.1866; 0.7453 0.2458 0.7101; 0.5001 0.2487 0.4536; 0.7419 0.0037 0.9645; 0.7481 0.9975 0.5434; 0.4976 0.2511 0.0134; 0.7476 0.2487 0.2879; 0.4966 0.9952 0.7919; 0.4981 0.4909 0.1859; 0.7553 0.7453 0.7170; 0.4956 0.7480 0.4924; 0.7430 0.5020 0.9641; 0.7477 0.4965 0.5433; 0.5003 0.7523 0.0120; 0.7524 0.7492 0.3012; 0.4962 0.4987 0.7930"}}, "notes_on_the_results": {"doubts": ["In r²SCAN+rVV10, PBEsol and the LDA the cell is polar, so its permittivity may be a frozen ferroelectric's, and far from that at room temperature."]}, "run_times": ["a search with the learned potential PET-MAD (48 atoms): 448 s on 16 vCPUs (AMD EPYC).", "a search with the learned potential PET-MAD (48 atoms): 512 s on 32 vCPUs (AMD EPYC).", "PBEsol relaxation in VASP, 3 runs (48 atoms): 336 to 461 s each on 32 vCPUs (AMD EPYC, Intel Xeon).", "PBEsol forces on displaced atoms in VASP, 11 runs (48 atoms): 2,089 to 3,052 s each on 32 vCPUs (AMD EPYC).", "r²SCAN+rVV10 relaxation in VASP, 2 runs (48 atoms): 999 to 1,555 s each on 32 vCPUs (AMD EPYC).", "PBEsol permittivity and Born charges by perturbation theory in VASP, 2 runs (48 atoms): 1,716 to 2,460 s each on 32 vCPUs (AMD EPYC, Intel Xeon).", "r²SCAN+rVV10 forces on displaced atoms in VASP, 6 runs (48 atoms): 987 to 2,511 s each on 32 vCPUs (AMD EPYC, Intel Xeon).", "r²SCAN+rVV10 relaxation under constant forces in VASP, 4 runs (48 atoms): 785 to 1,503 s each on 32 vCPUs (AMD EPYC, Intel Xeon).", "r²SCAN+rVV10 levels on a fine mesh in VASP (48 atoms): 1,688 s on 32 vCPUs (AMD EPYC).", "PBEsol relaxation under constant forces in VASP, 2 runs (48 atoms): 450 to 563 s each on 32 vCPUs (AMD EPYC, Intel Xeon).", "PBEsol levels on a fine mesh in VASP, 2 runs (48 atoms): 820 to 916 s each on 32 vCPUs (AMD EPYC, Intel Xeon).", "LDA relaxation in VASP (48 atoms): 570 s on 32 vCPUs (AMD EPYC).", "LDA forces on displaced atoms in VASP, 4 runs (48 atoms): 275 to 2,217 s each on 32 vCPUs (AMD EPYC).", "LDA permittivity and Born charges by perturbation theory in VASP (48 atoms): 1,455 s on 32 vCPUs (AMD EPYC).", "LDA relaxation under constant forces in VASP, 2 runs (48 atoms): 413 to 425 s each on 32 vCPUs (AMD EPYC).", "LDA levels on a fine mesh in VASP (48 atoms): 566 s on 32 vCPUs (Intel Xeon).", "HSE06 single point in VASP (48 atoms): 1,632 s on 32 vCPUs (AMD EPYC).", "dielectric-dependent hybrid single point in VASP (48 atoms): 1,511 s on 32 vCPUs (AMD EPYC)."]}